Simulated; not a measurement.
{"formula": "Y4HfCo5", "space_group": "P4/mmm", "property": "Bader charges", "method": {"name": "r²SCAN, with Bader's analysis of the density", "program": "our DFT code", "known_error": "In our tests on over 100 crystals, our DFT code's and VASP's mean charges of an element differed by 0.01 e in the median, and by about 0.3 e at most, in perchlorates, where our DFT code's match a calculation with all the electrons."}, "notes": ["Sites are numbered by element in the order of the structure's list, and are given only where an element's atoms differ by 0.05 e or more.", "A Bader charge is not an oxidation state: in a salt it's usually smaller, and in an alloy it also counts how the atoms share the space.", "Our own script averages the atoms' charges, and gives any maximum of the density on a bond between two like atoms of a non-metal or metalloid to those atoms.", "Electrons between the atoms, as in an electride, count as an atom's unless the density has a maximum there.", "The values leave out spin–orbit coupling.", "The remaining notes are on the crystal's structure and ground state.", "r²SCAN puts the magnetic metals Cr, Fe and Co too low in energy beside many of their compounds, so one that has been made can seem unstable, most of all where that element is among its competing phases.", "r²SCAN can give a metal moments that are too large, or that the real one lacks, and can choose the wrong order."], "structure": {"cell": {"a": 3.324, "c": 16.817}, "sites": [["Y", "2g", 0, 0, 0.1962], ["Y", "2g", 0, 0, 0.3986], ["Hf", "1a", 0, 0, 0], ["Co", "1d", 0.5, 0.5, 0.5], ["Co", "2h", 0.5, 0.5, 0.0835], ["Co", "2h", 0.5, 0.5, 0.2956]], "relaxed_in": "r²SCAN", "starting_structure": "a guess, made by putting other elements into a known structure and scaling its cell"}, "values": {"mean_charges_e": {"Y": 1.42, "Hf": 1.3, "Co": -1.4}, "charges_of_unlike_sites_e": {"Co1": -1.42, "Co2": -1.33, "Co3": -1.46}, "mean_basin_volumes_Å3": {"Y": 15.6, "Hf": 15.1, "Co": 21.7}}, "ground_state": {"method": "r²SCAN", "program": "our DFT code", "energy_above_hull_meV_per_atom": 30, "magnetic_order": "antiferromagnetic"}, "run_times": {"this_property": ["Our DFT code, r²SCAN single point with Bader charges (20 atoms, 242 k-points, spin-polarised): 39 s on 16 vCPUs (AMD EPYC)."]}}